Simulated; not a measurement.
{"formula": "MgZr3C", "space_group": "Cmcm", "property": "Bader charges", "method": {"name": "r²SCAN, with Bader's analysis of the density", "program": "our DFT code", "known_error": "In our tests on over 100 crystals, our DFT code's and VASP's mean charges of an element differed by 0.01 e in the median, and by about 0.3 e at most, in perchlorates, where our DFT code's match a calculation with all the electrons."}, "notes": ["Sites are numbered by element in the order of the structure's list, and are given only where an element's atoms differ by 0.05 e or more.", "A Bader charge is not an oxidation state: in a salt it's usually smaller, and in an alloy it also counts how the atoms share the space.", "Our own script averages the atoms' charges, and gives any maximum of the density on a bond between two like atoms of a non-metal or metalloid to those atoms.", "Electrons between the atoms, as in an electride, count as an atom's unless the density has a maximum there."], "values": {"mean_charges_e": {"Mg": 0.79, "Zr": 0.58, "C": -2.53}, "charges_of_unlike_sites_e": {"Zr1": 0.46, "Zr2": 0.64}, "mean_basin_volumes_Å3": {"Mg": 12.2, "Zr": 22.6, "C": 17.0}}, "structure": {"cell": {"a": 3.367, "b": 12.393, "c": 9.31}, "sites": [["Mg", "4c", 0, 0.2553, 0.25], ["Zr", "4c", 0, 0.9685, 0.25], ["Zr", "8f", 0, 0.379, 0.5358], ["C", "4a", 0, 0, 0]], "relaxed_in": "r²SCAN", "starting_structure": "a calculated one from the Alexandria database"}, "ground_state": {"method": "r²SCAN", "program": "our DFT code", "energy_above_hull_meV_per_atom": 62, "magnetic_order": "none"}, "run_times": {"this_property": ["Our DFT code, r²SCAN single point with Bader charges (10 atoms, 450 k-points): 2.3 min on 4 vCPUs (Intel Xeon)."]}}